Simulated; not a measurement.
{"material": "amorphous SiO₂/largely crystalline HfO₂ with an oxide layer of 75% Sr and 25% Ge", "family": "dipole layers between amorphous silica and largely crystalline hafnia", "design": {"dopant": "Ge", "codopant": "Sr", "share": 75}, "added_cations_1e14_per_cm2": {"Ge": 1.81, "Sr": 5.44}, "method": "Learned potentials made this structure. NEP89 quenched the two films, and PET-MAD relaxed them, and then, with every mass set to 25 u, melted the middle of the stack at 5000 K, held it at 3200 K for 4.5 ps, cooled it to 1400 K in 9 ps and then to 100 K, and relaxed it. r²SCAN at 500 eV (PAW, Γ point, dipole correction) then relaxed it for up to 12 steps, towards 0.12 eV/Å. Atoms tagged 0 stayed where the potentials put them, and those tagged 2 moved as one body. The undoped stacks' and crystalline oxides' values were calculated beforehand in the DFT code, with the same PAW files. A threshold shift is the vacuum step of a blank, which is the same stack with a layer of HfO₂, less this stack's.", "check_against_measurements": "This method missed its check: for six elements, differences between mean shifts were 0.32 V off, where 0.25 was allowed and predicting no change gives 0.44. That supports a large change's direction, and not its size. The other quantities are unchecked. No measured shift was compared for Ge. Measured with Sr alone, in other stacks: the most negative of five caps of unknown dose (Kirsch et al., Applied Physics Letters, 2008), whose shifts were 0.25 to 0.6 V in size (Sivasubramani et al., VLSI Symposium 2007).", "limits": "There is no silicon channel, gate metal or fixed charge, and the layer was put at the interface by hand. The potentials have no explicit long-range electrostatics. PET-MAD's energies favour large dipoles more than r²SCAN's do, so it probably exaggerates differences between layers. The slab's free faces can set its gap. The melt's height is fixed by an assumed volume for each oxide, which the added thickness mostly repeats.", "note": "This is one small glass. Its step scatters from glass to glass by 0.6 to 1.2 V, depending on the layer, so only the mean of many is a prediction. A state's shares are as the DFT code divides it among the atoms, and another division would give other shares.", "zero_of_the_shifts": "The blank only adds HfO₂ to HfO₂, which should shift nothing, yet its vacuum step lies 0.26 ± 0.05 V from that of the stack with no layer, for an unknown cause. So the zero of these shifts is unsure by about that much, and those from the blank were mostly more negative than the measured ones.", "threshold_shift_of_all_cells_V": {"mean": -0.923, "standard_error": 0.083, "cells": 128, "mean_from_the_stack_with_no_layer": -0.659}, "r2SCAN": {"vacuum_step_hafnia_less_silica_eV": -0.836, "slab_gap_eV": 4.449, "highest_filled_state_shares": {"Si": 0.01, "O": 0.95, "Hf": 0.04, "Sr": 0.0, "Ge": 0.0}, "lowest_empty_state_shares": {"Si": 0.04, "O": 0.63, "Hf": 0.07, "Sr": 0.14, "Ge": 0.13}, "threshold_shift_V": -0.582, "largest_force_left_eV_per_angstrom": 0.098, "dopants": {"Ge": {"effective_coordination_number": 3.89, "oxygen_bond_angstrom": 1.764, "share_of_its_oxygens_on_Si": 0.12, "share_of_its_oxygens_on_Hf": 0.75}, "Sr": {"effective_coordination_number": 5.01, "oxygen_bond_angstrom": 2.523, "share_of_its_oxygens_on_Si": 0.62, "share_of_its_oxygens_on_Hf": 0.33}}, "Si_O_Si_bridges": 44, "oxygens_on_one_Si": 9, "O_O_bonds": 0}, "structure_from_the_learned_potentials": {"cell_angstrom": [10.5, 10.5, 29.0], "elements": "Si O O Si Si Si Si O O Si Si O Si O O O O O O Si O O Si O O O O Si O Si O Si O O O O O O Si O O O Si O Si O Si Si O Si O Si Si O O Si O O O O O O O Si O Si O O O O O O O O O Hf Hf Hf O O O Hf O Hf O Hf O Hf Hf Hf O O O Hf O O Hf Hf O O Hf Hf O O O Hf O O Hf O O Hf O O O O O Hf Hf O O Hf O O Hf O O Hf Hf O O O O O O O O O O O Hf O O O Sr Sr O O O Ge O O O Sr Sr Ge O O Sr O Sr O", "tags": "000110000011010101110110011001011111011101001111100011011110010010101010121212222212222122112112112121211122111211212122112212222111211211211122111111111111111111", "positions_angstrom": [[0.76, 0.581, 5.916], [4.452, 4.374, 8.082], [8.65, 3.185, 6.805], [4.38, 2.548, 11.03], [9.581, 4.767, 10.566], [4.683, 7.5, 6.615], [5.706, 1.906, 6.008], [0.191, 9.733, 6.623], [2.17, 0.05, 5.264], [8.631, 1.666, 6.216], [6.046, 6.847, 10.554], [4.414, 7.078, 10.306], [9.533, 9.768, 7.765], [6.102, 8.293, 16.198], [4.379, 6.017, 6.003], [10.311, 3.534, 11.346], [1.183, 1.844, 6.841], [1.621, 0.164, 11.245], [8.104, 4.855, 11.207], [9.575, 2.424, 12.314], [5.341, 3.475, 5.744], [5.555, 10.053, 9.422], [6.89, 4.114, 12.129], [3.704, 10.429, 7.518], [3.813, 7.754, 7.971], [2.712, 10.371, 13.771], [10.304, 6.236, 10.676], [9.352, 4.511, 7.409], [2.787, 3.875, 6.105], [2.884, 5.181, 15.238], [4.206, 8.718, 5.625], [5.795, 4.009, 15.218], [10.259, 10.107, 9.211], [6.205, 4.398, 13.674], [4.069, 9.65, 11.546], [6.5, 0.201, 11.978], [7.197, 1.58, 5.466], [6.402, 8.27, 11.284], [3.203, 4.338, 9.142], [5.947, 5.618, 11.586], [8.646, 0.603, 7.458], [3.58, 3.959, 10.675], [1.56, 3.396, 7.053], [2.054, 3.38, 8.598], [3.125, 7.253, 9.332], [3.3, 6.715, 14.95], [0.715, 7.495, 11.186], [2.97, 0.148, 12.217], [1.858, 7.983, 10.051], [7.62, 7.162, 7.764], [9.89, 1.242, 5.223], [4.726, 0.668, 8.549], [5.65, 9.761, 11.061], [3.558, 1.736, 12.189], [8.622, 8.436, 7.761], [0.09, 10.328, 10.796], [6.992, 6.757, 9.232], [4.134, 1.657, 9.692], [5.861, 3.038, 11.378], [9.582, 4.357, 9.005], [0.354, 4.46, 6.774], [10.218, 8.827, 11.422], [4.675, 0.869, 5.289], [4.265, 4.461, 6.458], [9.597, 0.921, 11.514], [3.661, 10.243, 5.893], [2.502, 5.78, 9.154], [8.454, 5.859, 7.18], [1.409, 7.155, 12.564], [5.608, 1.663, 7.626], [10.357, 2.245, 13.686], [6.298, 7.531, 6.877], [2.354, 6.981, 18.051], [6.681, 1.58, 23.775], [7.73, 5.147, 19.789], [5.243, 1.579, 22.249], [6.272, 1.648, 18.417], [10.499, 5.074, 22.245], [6.356, 10.328, 21.962], [9.126, 5.073, 23.713], [3.83, 6.834, 21.77], [10.493, 1.578, 22.246], [0.899, 8.804, 16.198], [5.241, 8.58, 22.255], [3.828, 10.332, 21.767], [7.829, 10.327, 23.347], [9.088, 3.319, 21.762], [3.654, 6.857, 19.653], [7.831, 6.826, 23.347], [7.832, 3.324, 23.345], [10.071, 10.188, 18.029], [2.261, 4.573, 13.875], [3.87, 8.584, 23.727], [1.129, 5.073, 18.286], [7.533, 3.293, 18.062], [9.082, 6.829, 21.762], [3.589, 10.324, 19.643], [8.766, 10.335, 19.628], [1.429, 8.579, 23.774], [10.254, 5.078, 20.074], [2.579, 6.829, 23.352], [8.904, 3.361, 19.608], [6.364, 3.327, 21.954], [10.235, 1.545, 20.005], [7.393, 10.43, 18.054], [3.613, 3.324, 19.651], [1.115, 3.326, 21.954], [6.687, 5.075, 23.775], [1.077, 1.639, 18.412], [7.723, 8.537, 19.738], [5.117, 6.812, 18.26], [2.58, 3.326, 23.348], [10.249, 3.388, 18.082], [2.158, 10.298, 18.125], [1.108, 6.828, 21.961], [5.008, 8.646, 20.064], [1.106, 10.33, 21.961], [8.943, 6.819, 19.592], [2.576, 10.33, 23.351], [9.122, 8.578, 23.717], [2.479, 8.584, 19.974], [6.212, 8.68, 18.325], [3.872, 1.579, 23.723], [3.837, 3.325, 21.766], [6.244, 5.044, 18.428], [6.356, 6.829, 21.964], [1.435, 5.076, 23.774], [10.493, 8.579, 22.247], [5.248, 5.076, 22.25], [2.498, 1.568, 19.927], [4.879, 10.305, 18.018], [10.241, 8.572, 20.076], [9.078, 10.329, 21.76], [2.504, 5.102, 19.782], [5.027, 1.546, 20.055], [6.682, 8.578, 23.777], [5.026, 3.371, 18.204], [9.022, 10.411, 15.2], [1.429, 1.582, 23.776], [7.704, 1.603, 19.897], [1.077, 8.513, 18.472], [1.62, 5.102, 16.282], [3.875, 5.077, 23.719], [9.122, 1.573, 23.72], [2.088, 2.243, 14.444], [3.584, 5.988, 12.494], [2.261, 3.24, 18.091], [8.435, 7.114, 14.83], [8.058, 2.923, 12.715], [10.38, 10.243, 16.218], [4.18, 4.184, 15.513], [10.328, 6.78, 18.113], [5.007, 5.06, 20.123], [3.509, 8.952, 15.77], [8.13, 9.476, 13.128], [7.228, 6.949, 16.028], [7.635, 6.846, 17.797], [6.342, 2.603, 15.716], [8.754, 2.439, 15.53], [6.466, 5.266, 16.159], [0.403, 6.791, 14.779], [0.701, 1.314, 16.331]]}, "structure_after_r2SCAN": {"cell_angstrom": [10.5, 10.5, 29.0], "elements": "Si O O Si Si Si Si O O Si Si O Si O O O O O O Si O O Si O O O O Si O Si O Si O O O O O O Si O O O Si O Si O Si Si O Si O Si Si O O Si O O O O O O O Si O Si O O O O O O O O O Hf Hf Hf O O O Hf O Hf O Hf O Hf Hf Hf O O O Hf O O Hf Hf O O Hf Hf O O O Hf O O Hf O O Hf O O O O O Hf Hf O O Hf O O Hf O O Hf Hf O O O O O O O O O O O Hf O O O Sr Sr O O O Ge O O O Sr Sr Ge O O Sr O Sr O", "tags": "000110000011010101110110011001011111011101001111100011011110010010101010121212222212222122112112112121211122111211212122112212222111211211211122111111111111111111", "positions_angstrom": [[0.76, 0.581, 5.916], [4.452, 4.374, 8.082], [8.65, 3.185, 6.805], [4.451, 2.536, 10.974], [9.648, 4.81, 10.544], [4.683, 7.5, 6.615], [5.706, 1.906, 6.008], [0.191, 9.733, 6.623], [2.17, 0.05, 5.264], [8.631, 1.666, 6.216], [6.094, 6.803, 10.522], [4.48, 7.057, 10.245], [9.533, 9.768, 7.765], [6.393, 8.18, 15.854], [4.379, 6.017, 6.003], [10.434, 3.608, 11.301], [1.183, 1.844, 6.841], [1.737, 0.158, 11.146], [8.184, 4.889, 11.201], [9.709, 2.45, 12.222], [5.341, 3.475, 5.744], [5.613, 10.076, 9.397], [6.985, 4.032, 12.014], [3.704, 10.429, 7.518], [3.813, 7.754, 7.971], [2.797, 10.316, 13.673], [10.339, 6.29, 10.613], [9.352, 4.511, 7.409], [2.787, 3.875, 6.105], [3.147, 5.074, 15.048], [4.206, 8.718, 5.625], [5.972, 3.812, 15.07], [10.3, 10.09, 9.181], [6.291, 4.221, 13.532], [4.157, 9.601, 11.485], [6.602, 0.125, 11.974], [7.197, 1.58, 5.466], [6.459, 8.226, 11.237], [3.211, 4.327, 9.148], [5.997, 5.556, 11.517], [8.646, 0.603, 7.458], [3.633, 3.937, 10.66], [1.56, 3.396, 7.053], [2.054, 3.38, 8.598], [3.158, 7.242, 9.327], [3.618, 6.593, 14.787], [0.77, 7.515, 11.154], [3.066, 0.116, 12.132], [1.914, 8.007, 10.032], [7.62, 7.162, 7.764], [9.89, 1.242, 5.223], [4.726, 0.668, 8.549], [5.74, 9.734, 11.025], [3.692, 1.69, 12.149], [8.622, 8.436, 7.761], [0.189, 10.339, 10.746], [7.037, 6.72, 9.212], [4.101, 1.645, 9.661], [5.967, 2.982, 11.199], [9.582, 4.357, 9.005], [0.354, 4.46, 6.774], [10.305, 8.858, 11.404], [4.675, 0.869, 5.289], [4.265, 4.461, 6.458], [9.748, 0.973, 11.425], [3.661, 10.243, 5.893], [2.517, 5.774, 9.188], [8.454, 5.859, 7.18], [1.477, 7.137, 12.512], [5.608, 1.663, 7.626], [10.5, 2.335, 13.597], [6.298, 7.531, 6.877], [2.668, 6.804, 17.796], [7.078, 1.46, 23.454], [8.103, 5.041, 19.488], [5.64, 1.458, 21.928], [6.602, 1.542, 18.068], [10.896, 4.954, 21.924], [6.752, 10.207, 21.642], [9.523, 4.953, 23.392], [4.227, 6.714, 21.449], [10.89, 1.458, 21.925], [1.238, 8.652, 15.939], [5.638, 8.46, 21.934], [4.225, 10.212, 21.446], [8.226, 10.207, 23.026], [9.485, 3.198, 21.441], [4.013, 6.729, 19.351], [8.228, 6.706, 23.027], [8.229, 3.203, 23.024], [10.406, 10.029, 17.74], [2.53, 4.497, 13.67], [4.267, 8.464, 23.406], [1.472, 4.946, 18.056], [7.884, 3.197, 17.752], [9.478, 6.708, 21.442], [3.956, 10.202, 19.327], [9.108, 10.225, 19.32], [1.826, 8.459, 23.453], [10.626, 4.959, 19.76], [2.976, 6.708, 23.031], [9.249, 3.239, 19.303], [6.761, 3.207, 21.633], [10.594, 1.409, 19.707], [7.74, 10.328, 17.721], [3.968, 3.198, 19.356], [1.512, 3.206, 21.633], [7.084, 4.954, 23.454], [1.428, 1.513, 18.137], [8.083, 8.419, 19.395], [5.454, 6.7, 17.945], [2.977, 3.206, 23.028], [10.581, 3.234, 17.786], [2.508, 10.171, 17.819], [1.505, 6.708, 21.64], [5.39, 8.541, 19.738], [1.503, 10.209, 21.64], [9.292, 6.715, 19.274], [2.973, 10.209, 23.03], [9.519, 8.458, 23.397], [2.854, 8.464, 19.66], [6.563, 8.574, 17.996], [4.268, 1.459, 23.403], [4.234, 3.205, 21.445], [6.597, 4.936, 18.151], [6.753, 6.709, 21.643], [1.832, 4.956, 23.454], [10.89, 8.459, 21.926], [5.645, 4.956, 21.93], [2.86, 1.436, 19.631], [5.214, 10.178, 17.671], [10.607, 8.439, 19.772], [9.475, 10.209, 21.44], [2.876, 4.967, 19.526], [5.394, 1.412, 19.724], [7.079, 8.457, 23.456], [5.368, 3.275, 17.92], [9.365, 10.244, 14.935], [1.826, 1.462, 23.455], [8.058, 1.494, 19.556], [1.427, 8.379, 18.184], [1.853, 4.959, 16.037], [4.272, 4.957, 23.398], [9.519, 1.453, 23.399], [2.272, 2.224, 14.299], [3.65, 6.02, 12.363], [2.598, 3.123, 17.816], [8.616, 6.928, 14.493], [8.167, 2.864, 12.554], [10.731, 10.092, 15.937], [4.373, 4.013, 15.39], [10.645, 6.659, 17.782], [5.378, 4.954, 19.82], [3.802, 8.89, 15.528], [8.205, 9.253, 13.072], [7.443, 6.775, 15.722], [7.95, 6.726, 17.46], [6.533, 2.406, 15.58], [8.987, 2.248, 15.444], [6.712, 5.092, 15.92], [0.561, 6.623, 14.681], [0.995, 1.178, 16.085]]}, "run_times": ["melt and quench of 2 cells with the learned potential PET-MAD, 64 runs (162 atoms): 2,434 to 6,188 s each on 4 vCPUs (AMD EPYC, Intel Xeon).", "r²SCAN relaxation, 128 runs (162 atoms): 106 to 1,242 s each on 16 vCPUs (AMD EPYC, Intel Xeon).", "HSE06 single point, 4 runs (162 atoms): 413 to 866 s each on 16 vCPUs (AMD EPYC, Intel Xeon)."]}